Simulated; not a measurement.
{"formula": "Ca2NiCoN2", "space_group": "P4_2/mnm", "property": "magnetocrystalline anisotropy and orbital moments", "method": {"name": "r²SCAN with spin–orbit coupling, in the projected form, by second variation, summed by tetrahedra, without the spins' canting", "program": "dft", "known_error": "On 20 ferromagnetic metals in our tests, given their measured structures and orders, it had the measured easy direction for 16 and the anisotropy constant within a factor of two for 10, but another order can reverse its sign. r²SCAN has no unique form for spins that can tilt. On 60 random magnets with small cells, in the DFT code but with smearing, older PAW data and coarser k-meshes, the spin–orbit part in its multicollinear form, which we trust less, differed from the projected form's by a median of 21%, and had the other sign for 6."}, "notes": ["The anisotropy is for 0 K, and includes the dipolar energy. We haven't tested the orbital moments against measurements.", "The remaining notes are on the crystal's structure and ground state.", "r²SCAN can give a metal moments that are too large, or that the real one lacks, and can choose the wrong order."], "caution": "The crystal's structure or ground state is in some doubt; see the notes after the results.", "values": {"anisotropy_constant_MJ_per_m3": 0.13, "anisotropy_energy_meV_per_magnetic_atom": 0.073, "easy_axis": "c", "direction_is_clear_of_the_k_point_error": true, "spin_magnetisation_T": 0.13, "orbital_moments_μB": {"spins along c": {"Ni": 0.034, "Co": 0.061}, "spins along a": {"Ni": 0.031, "Co": 0.036}}}, "structure": {"cell": {"a": 5.002, "c": 7.053}, "sites": [["Ca", "4d", 0, 0.5, 0.25], ["Ni", "2a", 0, 0, 0], ["Co", "2b", 0, 0, 0.5], ["N", "4f", 0.2528, 0.2528, 0]], "relaxed_in": "r²SCAN", "starting_structure": "a calculated one, made by putting other elements into a structure from the Materials Project or the Crystallography Open Database and relaxing it with the learned potential PET-OMat"}, "ground_state": {"method": "r²SCAN", "program": "dft", "energy_above_hull_meV_per_atom": null, "magnetic_order": "ferrimagnetic"}, "notes_on_the_results": {"notes": ["Spin–orbit coupling is added to the collinear state by second variation. In r²SCAN the spin moments within atomic spheres are Ni −0.39, Co 1.22 μB. The magnetic atoms are taken to be those of Co.", "The easy axis is c. Spins at right angles to it, along a, cost 0.073 meV per magnetic atom more, so K = 0.133 MJ/m³, to within about 0.042 from the k-points and how they are summed.", "In meV per magnetic atom, the energy along a less that along c is made of +0.073 from spin–orbit coupling in second variation with smearing, +0.001 from removing the smearing and +0.000 from the dipolar fields between the atoms (without a sample's shape). Half the change in each element's spin–orbit energy is Ca +0.001, Ni −0.131, Co +0.200, N +0.000. That splits what two elements cause together equally between them, and would add up to the first part if second order were exact.", "Orbital moments are means over a site's atoms, projected on orthogonalised (Löwdin) atomic orbitals, in second variation, and positive where parallel to the atom's spin.", "The anisotropy field 2|K|/M would be 2.54 T and the hardness 3.10, but no field, magnetic hardness or energy product is given as a value where μ₀M is under 0.2 T.", "The dipolar part is summed over the spin density of the run without spin–orbit coupling. It leaves out each atom's field on itself, taking an atom to be all the points that lie nearest to it. With touching spheres as the atoms, it would be +0.001 meV per magnetic atom, in place of +0.000.", "In its projected form, r²SCAN sees the spin density only along the direction that is being tested, so a tilt of the spins away from that direction has no exchange field. Symmetry lets the spins cant when they lie along some of these directions. The projected form leaves out the energy of that canting, which can exceed the whole anisotropy, and reverse its sign.", "The finest k-mesh has 5,832 points. The directions' energies are summed on it by tetrahedra, which have no smearing but converge more slowly with the k-mesh. The density, the spin and orbital moments and the elements' shares have a Gaussian smearing of 0.1 eV. The PAW data and the cutoff, of 561 eV, are the defaults of the DFT code.", "The remaining notes are on the crystal's structure and ground state.", "Without a U, r²SCAN may turn an insulating nitride with moments into a metal: in our tests HSE06 opened a gap of over 0.3 eV in 12 of 40 such metals.", "The energy above the hull isn't given."]}, "run_times": {"this_property": ["r²SCAN single point (12 atoms, 216 k-points, spin-polarised): 52 s on 4 vCPUs (Intel Xeon).", "NumPy and SciPy, dipolar sum over the spin density: 14 s on 4 vCPUs (Intel Xeon).", "r²SCAN single point with force-theorem magnetic anisotropy, continued from the converged state, 2 runs (12 atoms, 216 k-points, spin-polarised): 7.6 min (1,728-point k-mesh for the non-self-consistent bands) and 15 min (5,832-point k-mesh for the non-self-consistent bands) on 4 vCPUs (Intel Xeon).", "Together these used 95 vCPU-minutes."]}}